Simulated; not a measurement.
{"property": "adsorption energy", "adsorbate": "F", "adsorbate_name": "fluorine atom", "adsorbate_formula": "F", "surface": "bare β-Ga₂O₃(010)", "series": ["Adsorption of single atoms on bare β-Ga₂O₃(010), changing the element", "Adsorption of the radicals CH3, NH2, OH and F on bare β-Ga₂O₃(010), changing the element", "Adsorption of F on bare oxides, changing the oxide", "Adsorption of F on β-Ga₂O₃(010), changing how the surface is ended"], "definition": "The energy of the slab with one adsorbate, less those of the relaxed clean slab and the free adsorbate, so that a negative one means binding. It has no zero-point, thermal or spin–orbit term.", "method": "Plane-wave PAW DFT, with a dipole correction and Gaussian smearing of 0.01 eV, extrapolated to none. r²SCAN+rVV10 relaxed the slabs at a cutoff of 570 eV with the Γ point. rev-vdW-DF2, RPBE-D3 and HSE06-D3 are self-consistent single points on those structures, at 510 eV. D3 is the dftd3 library's, with zero damping for RPBE and Becke–Johnson damping for HSE06. The free adsorbate is in a box, at Γ. The DFT code's cutoffs are the middle of a smooth edge, and its single points have its search for lower electronic states. Its runs with the adsorbate are spin-polarised, with the total moment held. This state may have a partly filled band, so it and the clean slab also had single points with a Γ-centred 3×3 mesh. Those raise its energy in r²SCAN+rVV10 by 0.08 eV (2% of the first value), and give the values here. The structures were relaxed on the first mesh, from which the levels, moments and other properties come too.", "slab": "The slab was cut from the bulk crystal, with 6 planes, of which the lowest 2 are held. Its back is bare and relaxed. Its cell has 48 Ga and 72 O, and one adsorbate on one side, which is 0.73 per nm².", "search": "The learned potential PET-MAD with D3 proposed poses from 64 starts and 8 further moves. DFT took a few steps in 3 trials, and went on to relax 1. The search didn't look for reactions with the surface or for sites beneath it, which may lie lower. Starts were put in contact, so a barrier may lie between the gas and a structure here.", "known_errors": "Against 25 measured energies of small molecules on bare MgO, TiO₂ and ZnO, r²SCAN+rVV10 passed our check. It missed them by 0.12 eV on average (20% of their mean), always binding too strongly, and changes between like cases by 0.08 eV (23%). The other methods' errors in the energies were 9% in rev-vdW-DF2, 17% in RPBE-D3, 24% in HSE06-D3 and 19% in ωB97M-V. None of those adsorbates had F, so this case counts as unchecked. In 76 adsorptions of molecules on silicon and, less often, its oxide and nitride, mostly weak ones, the mean differences from our values corrected to CCSD(T) were 8% (0.05 eV) for r²SCAN+rVV10, 10% for rev-vdW-DF2, 12% for ωB97M-V, 15% for RPBE-D3 and 17% for HSE06-D3. In 70 random cases, two searches that were at least as thorough as this one differed by over 0.05 eV in five (by up to 1.2 eV, or about 50%), and in a sixth only one of them found a minimum with the molecule whole. So a lower structure is missed in a few per cent or more. In 25 cases, 1.3 to 2 times the area moved the energy by 0.02 eV on average (1%), and 0.19 at most. In 27 cases on nine crystalline faces, a slab half as thick again moved it by 0.01 eV on average (1%) and 0.08 at most, but on rutile TiO₂(110) the thickness moved it by up to 0.3 eV (12%).", "notes": ["The energies here count from a higher, metastable form."], "doubts": ["Some of these results are doubtful; see the notes after them."], "adsorption_energy_eV": {"r²SCAN+rVV10": -4.02, "rev-vdW-DF2": -4.15, "RPBE-D3": -3.82, "HSE06-D3": null}, "why_null": {"HSE06-D3": "It was run only on the first mesh, which is too coarse for this state."}, "the_same_from_half_of_F2_eV": {"r²SCAN+rVV10": -3.16, "rev-vdW-DF2": -2.98, "RPBE-D3": -2.84, "HSE06-D3": null}, "energy_from_the_free_adsorbate_on_the_first_mesh_which_is_too_coarse_eV": {"r²SCAN+rVV10": -4.1, "rev-vdW-DF2": -4.23, "RPBE-D3": -3.9, "HSE06-D3": -3.34}, "in_r²SCAN+rVV10": {"geometry": {"about": "A bond here is a distance within 0.4 Å of the sum of two covalent radii, or 0.3 Å with H.", "binding": "It is bonded to 2 Ga of the surface.", "bonds_to_the_surface": {"adsorbate F to surface Ga (which had bonds to 3 O)": {"ang": [1.93, 1.93], "bond_index_ICOBI": [0.4, 0.4]}}, "height_of_its_lowest_F_over_the_outermost_O_ang": 0.98, "largest_move_in_the_slab_but_for_H_ang": {"Ga": 0.54}, "shortest_distance_to_its_periodic_images_ang": 11.59}, "parts_of_the_energy_on_the_first_mesh_eV": {"straining_the_slab": 1.72, "joining_the_two_in_those_shapes": -5.82}, "rVV10's_term_within_the_whole_eV": -0.05, "bader_charges_e": {"net_on_the_adsorbate's_atoms": -0.75, "at_its_closest_bonds_before_and_after": {"surface Ga (which had bonds to 3 O)": [1.85, 1.97]}}, "shift_of_the_vacuum_level_on_adsorption_eV": 0.22, "moments_muB": {"free_adsorbate": 1.0, "clean_slab": 0.0, "slab_with_the_adsorbate": 1.0, "of_which_on_the_adsorbate_by_hirshfeld": 0.0, "largest_on_an_atom_of_the_slab": {"O": 0.19}}, "vibrations": {"about": "Harmonic and unscaled. The slab is fixed but for atoms bonded to the adsorbate (unless 6.5 or more times as heavy as their partner), so some modes are partly the slab's. The zero-point change is with all of it fixed. The adsorbed list has only modes with over 12% of their kinetic energy on the adsorbate. Modes against the surface are rough, and those under 100 cm⁻¹ aren't listed.", "adsorbed_per_cm": [432], "change_of_zero_point_energy_on_adsorption_eV": 0.06}, "structure": {"about": "In Å, from the slab's nearest atom, with z along the outward normal.", "cell_ang": [[11.595, 0.0, 0.0], [-2.913, 11.854, 0.0], [0.0, 0.0, 25.0]], "adsorbate": ["F 1.21 1.09 1.04"], "nearest_atoms_of_the_slab": ["Ga 0.00 0.00 0.00", "Ga 2.42 2.17 0.00", "O 1.08 3.42 -0.06", "O 1.34 -1.25 -0.06", "O 2.54 1.08 -1.51", "O -0.12 1.10 -1.50", "O -1.64 -0.65 0.21", "O 4.05 2.83 0.20", "Ga 2.82 -0.83 -1.39", "Ga -0.40 3.00 -1.39", "O -1.60 3.13 0.03", "O 4.02 -0.96 0.03"]}}, "orbital_levels_from_the_vacuum_eV": {"about": "A thin slab's edges differ from a thick crystal's, and may be those of either face. An empty level within 1.2 eV of the vacuum is left out.", "r²SCAN+rVV10": {"clean_slab_over_the_whole_zone": {"highest_filled": -6.41, "lowest_empty": -4.49}, "free_adsorbate": {"highest_filled": -10.74, "lowest_empty": -8.07}, "with_the_adsorbate_on_the_mesh": {"highest_filled": -6.75, "lowest_empty": -6.74, "shares_of_those_on_the_adsorbate": [0.0, 0.0]}}, "HSE06": {"clean_slab_over_the_whole_zone": {"highest_filled": -7.19, "lowest_empty": -4.08}, "free_adsorbate": {"highest_filled": -12.13, "lowest_empty": -7.11}, "with_the_adsorbate_on_the_mesh": {"highest_filled": -6.81, "lowest_empty": -6.79, "shares_of_those_on_the_adsorbate": [0.0, 0.0]}}}, "notes_on_the_results": {"doubts": ["In HSE06, the DFT code gave the warnings gap_may_close and unstable_filling for the slab with the adsorbate.", "With the adsorbate the slab has little or no gap in r²SCAN+rVV10, so the energy may depend more than usual on the cell, the mesh and the functional."]}, "runs_below": "They are those on the slab with its adsorbate, and any that ran out of memory. The references' had like inputs, and are left out with their warnings. The first steps were stopped after six on purpose, which the DFT code can call a failure.", "run_times": ["search for poses with the learned potential PET-MAD-S 1.6.0 and D3 (121 atoms): 649 s on 16 vCPUs (AMD EPYC).", "r²SCAN+rVV10 first steps from several poses in the DFT code (121 atoms): 559 s on 8 vCPUs (AMD EPYC).", "r²SCAN+rVV10 relaxation (121 atoms): 130 s on 8 vCPUs (AMD EPYC).", "r²SCAN+rVV10 forces at displaced structures, for vibrations, in the DFT code (121 atoms): 990 s on 8 vCPUs (AMD EPYC).", "r²SCAN+rVV10 single point (121 atoms): 527 s on 8 vCPUs (AMD EPYC).", "rev-vdW-DF2 and RPBE single points (121 atoms): 276 s on 8 vCPUs (AMD EPYC).", "HSE06 single point (121 atoms): 33 s on one H200.", "r²SCAN+rVV10 single point (121 atoms): 243 s on 32 vCPUs (AMD EPYC).", "rev-vdW-DF2 single point (121 atoms): 199 s on 32 vCPUs (AMD EPYC).", "RPBE single point (121 atoms): 223 s on 32 vCPUs (AMD EPYC)."]}